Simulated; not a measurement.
{"formula": "NaFeCl4", "space_group": "P2_12_12_1", "property": "magnetic ordering temperature, exchange couplings and magnons", "method": {"name": "r²SCAN+U+rVV10 (U = 2.5 eV on Fe) fit to collinear orders' energies, with a classical Monte Carlo", "program": "The DFT code and UppASD 6.0.2", "known_error": "On oxides and fluorides with a U it was mostly too low, and came within a quarter of the measured ordering temperature for 7 of 9 in our first test but only 1 of 11 in a second, where it gave 0.1 to 2 times the measured one, and it was far too high for a ferromagnetic iodide."}, "notes": ["The couplings are from the energies of collinear orders, with the relaxed crystal held. 15 runs were made, in cells of up to 48 atoms. The k-meshes have 8 to 16 points.", "The magnons are from linear spin-wave theory without anisotropy.", "The Curie–Weiss temperature is much rougher than an ordering temperature, and can have the wrong sign where couplings compete.", "A coupling's neighbours are the number of such pairs that an atom of its first site has, on average.", "With the same couplings, quantum spins S would have mean-field and Curie–Weiss temperatures (S + 1)/S times as large as these classical ones.", "With a U the couplings and magnons may still be too strong. Classical spins order too low, which can hide that in the temperature.", "The remaining notes are on the crystal's structure and ground state.", "In our tests on five chlorides and bromides, the gap in r²SCAN with a U was up to 1.5 eV too narrow.", "r²SCAN+U+rVV10 can choose the wrong magnetic order, or give one to a crystal that really has none."], "caution": "The crystal's structure or ground state is in some doubt; see the notes after the results.", "values": {"neel_temperature_K": 12, "mean_field_temperature_K": 17, "curie_weiss_temperature_K": -11, "model_keeps_the_order": true, "magnon_bandwidth_meV": 2.2, "fastest_magnon_speed_km_per_s": 0.79, "slowest_magnon_speed_km_per_s": 0.51, "mean_spins_with_what_they_induce_μB": {"Fe": 5.0}, "chief_couplings": [{"pair": "Fe–Fe", "distance_Å": 4.91, "neighbours": 2, "spins": "parallel", "J_meV": -0.07}, {"pair": "Fe–Fe", "distance_Å": 5.27, "neighbours": 2, "spins": "opposed", "J_meV": 0.14}, {"pair": "Fe–Fe", "distance_Å": 6.18, "neighbours": 2, "spins": "parallel", "J_meV": 0.44}, {"pair": "Fe–Fe", "distance_Å": 6.55, "neighbours": 2, "spins": "opposed", "J_meV": -0.54}, {"pair": "Fe–Fe", "distance_Å": 7.34, "neighbours": 2, "spins": "opposed", "J_meV": -1.1}, {"pair": "Fe–Fe", "distance_Å": 7.62, "neighbours": 2, "spins": "opposed", "J_meV": -0.32}]}, "structure": {"cell": {"a": 6.182, "b": 9.68, "c": 10.032}, "sites": [["Na", "4a", 0.0566, 0.0398, 0.1346], ["Fe", "4a", 0.0304, 0.7389, 0.7878], ["Cl", "4a", 0.14, 0.5586, 0.9034], ["Cl", "4a", 0.1695, 0.7327, 0.5849], ["Cl", "4a", 0.1732, 0.9277, 0.8786], ["Cl", "4a", 0.1715, 0.7572, 0.2137]], "relaxed_in": "r²SCAN+U+rVV10 (U = 2.5 eV on Fe)", "starting_structure": "a measured one from the Crystallography Open Database"}, "ground_state": {"method": "r²SCAN+U+rVV10", "program": "dft", "energy_above_hull_meV_per_atom": 12, "magnetic_order": "antiferromagnetic"}, "notes_on_the_results": {"notes": ["They are fitted to E = −Σ J e·e over pairs of unit vectors, so a positive J favours parallel spins. There are 7 couplings, out to 7.6 Å, which take in those of longer bonds. Of the couplings, 1 is too small to tell from none, and taken as none. The fit misses the energies by 0.01 meV per spin, where those energies span 3.6 meV per spin.", "All of one atom's couplings add up to: Fe +4.37 meV. In such a sum each counts as positive where it favours this order. In the model, parallel spins lie 3.6 meV per spin above this order, with the structure held.", "In the model this order is stable against every small turn, so no spiral, canting or other order lies lower.", "The remaining notes are on the crystal's structure and ground state.", "Its volume ends 5% smaller than in the measured structure from which it began, which is beyond the usual error."]}, "run_times": {"this_property": ["r²SCAN+U+rVV10 single point, 14 runs (spin-polarised): from 12 s (24 atoms, 16 k-points) to 36 s (48 atoms, 8 k-points) on 16 vCPUs (AMD EPYC), summing to 5.0 min.", "r²SCAN+U+rVV10 single point (24 atoms, 16 k-points, spin-polarised): 33 s on 4 vCPUs (AMD EPYC).", "UppASD, classical Heisenberg Monte Carlo temperature scan with the model's ground state and spin waves (4 spins and 24 couplings per cell, supercells of some thousands of spins): 19 s on 16 vCPUs (Intel Xeon).", "Together these used 86 vCPU-minutes."]}}